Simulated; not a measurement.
{"formula": "GaS2", "space_group": "P-1", "property": "lattice thermal conductivity", "of": {"temperature_K": 600}, "method": {"name": "the phonons' Boltzmann equation with three-phonon, four-phonon and isotope scattering, and wave-like tunnelling between branches, on forces from r²SCAN+rVV10", "program": "The DFT code, phono3py 4.13 and FourPhonon 1.3, with our own scripts for the force constants", "known_error": "In our test of r²SCAN+rVV10 near 300 K on 14 crystals of layers or chains, and none of molecules, it was typically a factor of 1.4 from the measured value, and mostly too high."}, "notes": ["The conductivity is a mean over directions, for the perfect lattice as it is at 0 K, whether or not that survives to this temperature.", "The force constants were fitted to the forces in 244 randomly displaced supercells, with Born charges found by perturbation theory with r²SCAN.", "Across weak bonds the value is the least sure: in three layered crystals, other random supercells moved it by 11 to 24%, and the ratio of the best direction to the worst by up to 37%.", "The strongest bonds set the cubic forces' share, which says little of a loosely held atom.", "The carriers' medians are weighted by the heat that each mode carries, and that of the free path needn't be the product of the other two. These medians follow whichever modes still carry the heat, so more scattering can raise them.", "The carriers' speed along a direction is only its part that way, and the figures that name no direction are of the mean.", "Branches are counted from the lowest at each wavevector.", "The phonons' mesh has 1,989 wavevectors, and a listed mode's share of the heat is that of all its equivalent wavevectors together. The modes nearest Γ also stand for the longer waves that the mesh misses, so their shares, and those of the lowest frequencies, depend on the mesh. The four-phonon rates are sampled at random, so the lifetime and share of a mode that is scattered mostly that way can be far off.", "Tunnelling between branches is in the conductivity, and is left out of the shares of the heat and of the medians.", "The grains' walls are taken to scatter every phonon. The values by axis within one grain have the bulk crystal's tunnelling.", "An element's sites are numbered in the order in which the structure lists them.", "Wavevectors q are in the reciprocal axes of the conventional cell.", "The remaining notes are on the crystal's structure and ground state.", "The gap in r²SCAN+rVV10 is typically 20 to 30% too narrow, by our tests."], "caution": "Some of these results are doubtful; see the notes after them.", "values": {"conductivity_W_per_m_K": 2.9, "conductivity_by_axis_W_per_m_K": {"a": 4.8, "b": 0.75, "c": 3.4}, "principal_conductivities_W_per_m_K": [0.6, 3.3, 4.9], "isotopically_pure_conductivity_W_per_m_K": 3.0, "conductivity_in_100_nm_grains_W_per_m_K": 2.4, "conductivity_by_axis_within_one_100_nm_grain_W_per_m_K": {"a": 3.9, "b": 0.58, "c": 2.6}, "frequency_below_which_heat_is_carried_in_100_nm_grains_cm-1": {"50%": 60, "90%": 142}, "percent_of_heat_by_the_lowest_three_branches_in_100_nm_grains": 68, "lattice_thermal_diffusivity_mm2_per_s": 1.6, "isochoric_heat_capacity_MJ_per_m3_K": 1.81, "heat_carriers": {"median_free_path_nm": 13, "median_speed_km_per_s": 2.5, "median_lifetime_ps": 5.1, "percent_of_heat_capacity_that_carries_half_the_heat": 2.2}, "heat_carriers_along_the_best_direction": {"median_speed_km_per_s": 2.1, "median_lifetime_ps": 4.4, "percent_of_heat_capacity_that_carries_half_the_heat": 2.1}, "heat_carriers_along_the_worst_direction": {"median_speed_km_per_s": 1.0, "median_lifetime_ps": 10, "percent_of_heat_capacity_that_carries_half_the_heat": 0.36}, "frequency_below_which_heat_is_carried_cm-1": {"50%": 54, "90%": 125}, "percent_of_heat_by_frequency_cm-1": {"0 to 20": 8, "20 to 40": 29, "40 to 60": 21, "60 to 80": 14, "80 to 100": 12, "100 to 120": 4, "120 to 140": 2, "140 to 160": 2, "160 to 180": 3, "over 180": 4}, "percent_of_heat_by_branch": {"1": 21, "2": 27, "3": 26, "4": 8, "5": 8, "6": 2, "7 to 18": 9}, "modes_that_carry_the_most_heat": [{"branch": 3, "at": "q = (0, 0, 1/9)", "equivalent_wavevectors": 2, "frequency_cm-1": 28, "speed_km_per_s": 5.6, "lifetime_ps": 26, "percent_of_heat": 1.7}, {"branch": 2, "at": "q = (1/17, 0, −1/9)", "equivalent_wavevectors": 2, "frequency_cm-1": 22, "speed_km_per_s": 4.6, "lifetime_ps": 33, "percent_of_heat": 1.4}, {"branch": 3, "at": "q = (1/17, 0, 0)", "equivalent_wavevectors": 2, "frequency_cm-1": 28, "speed_km_per_s": 5.0, "lifetime_ps": 25, "percent_of_heat": 1.4}, {"branch": 3, "at": "q = (1/17, 0, −1/9)", "equivalent_wavevectors": 2, "frequency_cm-1": 29, "speed_km_per_s": 4.8, "lifetime_ps": 25, "percent_of_heat": 1.2}, {"branch": 3, "at": "q = (0, 1/13, −1/9)", "equivalent_wavevectors": 2, "frequency_cm-1": 30, "speed_km_per_s": 5.2, "lifetime_ps": 20, "percent_of_heat": 1.1}, {"branch": 2, "at": "q = (1/17, 0, 0)", "equivalent_wavevectors": 2, "frequency_cm-1": 14, "speed_km_per_s": 3.3, "lifetime_ps": 39, "percent_of_heat": 1.0}, {"branch": 3, "at": "q = (1/17, −1/13, 0)", "equivalent_wavevectors": 2, "frequency_cm-1": 29, "speed_km_per_s": 4.8, "lifetime_ps": 20, "percent_of_heat": 1.0}, {"branch": 3, "at": "q = (1/17, 0, 1/9)", "equivalent_wavevectors": 2, "frequency_cm-1": 40, "speed_km_per_s": 5.2, "lifetime_ps": 17, "percent_of_heat": 0.8}], "heat_capacity_weighted_anharmonic_linewidth_percent_of_frequency": 4.9, "that_linewidth_without_four_phonon_scattering_percent": 2.4, "cubic_forces_at_classical_thermal_displacements_percent_of_harmonic": 26, "four_phonon_percent_of_heat_carrying_phonons_scattering": 24, "tunnelling_percent_of_conductivity": 6}, "structure": {"cell": {"a": 3.68, "b": 5.008, "c": 7.489, "alpha": 101.25, "beta": 96.86, "gamma": 96.01}, "sites": [["Ga", "2i", 0.21, 0.4938, 0.3301], ["S", "2i", 0.1502, 0.6793, 0.0863], ["S", "2i", 0.3166, 0.775, 0.6267]], "relaxed_in": "r²SCAN+rVV10", "starting_structure": "a calculated one from the Alexandria database"}, "ground_state": {"method": "r²SCAN+rVV10", "program": "dft", "energy_above_hull_meV_per_atom": 118, "magnetic_order": "none"}, "notes_on_the_results": {"notes": ["The direction of the lowest principal value lies 2° from the normal to a and c.", "The conductivity would be 43% higher without four-phonon scattering, and 5% lower in the relaxation-time approximation.", "Our own correction for the longest sound waves, which phono3py's mesh samples poorly, gives 8% of the conductivity.", "Tunnelling isn't calculated again for the mean values without four-phonon scattering, with one isotope of each element and in grains, but is held at 0.17 W/(m K).", "By the fitted force constants, the lowest optical mode at Γ is 58 cm⁻¹, moving the atoms mostly along a, with 80% of its kinetic energy on S (76% on S1) and 20% on Ga; and the lowest mode of the waves that double the cell, at q = (0, 1/2, 0), is 24 cm⁻¹, with 66% of its kinetic energy on Ga and 34% on S (28% on S2). Under 40 cm⁻¹ the fit can be off by tens of cm⁻¹, and can hide a weak instability.", "At 600 K its phonons are strongly damped. Heat then also shifts their frequencies, which is left out, and can change the value by a third or more.", "A separate calculation of its harmonic spectrum, by frozen waves, found no imaginary mode at its own wavevectors."]}, "run_times": {"this_property": ["Drawing of randomly displaced supercells: 2 s on 4 vCPUs (AMD EPYC).", "r²SCAN+rVV10 single point, 168 runs: from 6 s (18 atoms, 12 k-points) to 25 s (30 atoms, 2×2×2 k-mesh) on 4 vCPUs (AMD EPYC), summing to 36 min.", "r²SCAN+rVV10 single point, 80 runs: from 5 s (24 atoms, 16 k-points) to 17 s (30 atoms, 15 k-points) on 16 vCPUs, summing to 13 min.", "r²SCAN DFPT permittivity and Born charges with their ground state (6 atoms, 192 k-points, further k-points of its own for the field's response): 75 s on 16 vCPUs (Intel Xeon).", "phono3py and FourPhonon, phonon Boltzmann transport with three-phonon scattering and randomly sampled four-phonon processes, after a fit of force constants to given forces (6 atoms, 1,989 three-phonon q-points): 8.3 min on 16 vCPUs (Intel Xeon).", "Together these used 8.3 vCPU-hours."]}}